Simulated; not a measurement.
{"step": "SiH2CH3* → SiHCH3* + H*", "face": "NiSi(111)", "about": "Part of a network of reactions for the thermal atomic layer deposition of NiSi on itself. The slab was cut from the crystal at rev-vdW-DF2's lattice (a = 5.156, b = 3.364, c = 5.600 Å), and is 8.2 Å thick, with its lowest 57% of atoms held and Ni and Si outermost. In rev-vdW-DF2 it had the lowest surface energy, by only 1 to 3%, of 39 endings of 9 low-index faces that aren't polar, each in its smallest cell, at chemical potentials midway between those of the film's equilibria with its two neighbouring solids. In rev-vdW-DF2's tests of this slab with Cl, CO and an adatom, a finer k-mesh than the energies' moved an energy of adsorption by up to 0.01 eV (0.8%), a wider cell (where the site was the same) by 0.009 eV (0.7%), and more held layers by 0.03 eV (2.3%), where the percentages are of those energies' mean size.", "method": "Plane-wave PAW DFT in our DFT code. rev-vdW-DF2 made the structures and vibrations, from starts that learned potentials proposed, and r²SCAN+rVV10, optB88-vdW and RPBE are single points on those structures. optB88-vdW is close kin to rev-vdW-DF2, so their agreement shows little, and RPBE has no dispersion, so it binds large fragments too weakly. A star marks what is adsorbed. Each fragment is alone in its cell on a clean face, where a film that grows is crowded and rough. Energies are electronic, with no zero-point energy unless they say so. The slab is Ni42Si48, with its lowest 51 atoms held, in a cell of 1.16 nm² by 25 Å, with a dipole correction. Its k-mesh is 2×2 shifted for structures and 3×3 shifted for energies, which are extrapolated from a Gaussian smearing of 0.2 eV. Each energy had a search for lower electronic states. rev-vdW-DF2's also tested for a magnet, and the other methods have spin only where it found one. Wavenumbers are with the slab held still, so by the reduced mass the stretch of a bond to one of its atoms is too low, by up to about half where that atom is much the lighter. Reactants and products are each at their lowest found, and apart, from runs that aren't among those timed here. Atoms count as bonded within 1.22 times the sum of their covalent radii plus 0.1 Å, and hollows of different stacking aren't told apart.", "search": "The learned potential PET-MAD began 18 scans and 40 guesses with the bonds half made, and refined the lowest, which it also tried at 24 other places. Another learned potential climbed from 32 copies of the lowest tops. DFT tried 2 of the lowest paths, and a lower one may exist. Moves between sites and conformers are taken to be faster than the step. One calculator jumped between all these structures, which is the likely cause of any warning on its trajectory's energy.", "known_errors": ["Against 15 barriers of small molecules on Ru, Rh, Ir and NiAl, derived from measurements (three are those of functionals that match molecular beams, one of them RPBE), the mean absolute error was 0.41 eV (46% of the mean size) in rev-vdW-DF2, 0.50 (55%) in r²SCAN+rVV10, 0.35 (39%) in optB88-vdW and 0.16 (18%) in RPBE. On average rev-vdW-DF2 put the 7 from the gas 0.56 eV (77%) too low, the 5 splittings on the surface 0.29 eV (31%) too low and the 3 recombinations 0.28 eV (22%) too high. In rev-vdW-DF2, 29 differences between them of over 0.2 eV (0.87 on average) were 58% off, and 86% had the right sign. So rev-vdW-DF2 missed our pass mark (0.2 eV and 25%, with differences under 50% off and 85% right in sign). RPBE met it. Trends between faces are barely tested. No measured case had a halogen, a precursor or a large ligand, or was on Mo or a silicide.", "A random 162 steps were searched again on PET-MAD alone, about three times as hard and from another seed. In rev-vdW-DF2 its top was over 0.1 eV lower (about 14% of a typical barrier) in 24, and that much higher in 11. Only 10 of the lower ones were converged saddles that lead to the products, and those were at most 0.5 eV lower.", "As a test of the program alone, VASP made r²SCAN+rVV10 single points on the same structures for 1099 steps of smaller fragments without spin. Its barriers differed from our DFT code's by a mean 0.004 eV (0.6% of their mean size), and by at most 0.03."], "outcome": "The top is a saddle that was converged on DFT's forces, with a negative curvature along its mode. DFT relaxations from its two sides gave the structures before and after it. Those could stop at 0.05 eV/Å, so either may be a shelf and no true minimum.", "top_above_the_reactants_eV": {"rev-vdW-DF2": 0.4, "r²SCAN+rVV10": 0.31, "optB88-vdW": 0.54, "RPBE": 0.47, "range": "0.23 eV, 53% of their mean size (0.23 eV without RPBE)"}, "reaction_energy_eV": {"rev-vdW-DF2": -0.46, "r²SCAN+rVV10": -0.58, "optB88-vdW": -0.41, "RPBE": -0.43, "range": "0.17 eV, 36% of their mean size (0.17 eV without RPBE)", "signs": "agree"}, "rates": {"about": "By transition-state theory, at kT/h over the highest in free energy of the top and the two sides, with no tunnelling, diffusion or count of equivalent paths. Where two fragments meet, a constant is per site, and is to be multiplied by both coverages. The adsorbate's atoms vibrate harmonically on a rigid slab, with imaginary modes and those under 50 cm⁻¹ raised to that, which understates the entropy of what is loosely bound.", "°C": [200, 300, 400], "forward": {"rev-vdW-DF2_zero_point_change_to_the_top_eV": -0.07, "rev-vdW-DF2_prefactor_over_the_top_at_300_°C_per_s": "2.1e+12", "log10_rate_constant_per_s": {"rev-vdW-DF2": [8.7, 9.4, 9.9], "r²SCAN+rVV10": [9.8, 10.2, 10.6], "optB88-vdW": [7.3, 8.2, 8.9], "RPBE": [8.0, 8.8, 9.4], "range": [2.5, 2.0, 1.7], "range_without_RPBE": [2.5, 2.0, 1.7]}}, "backward": {"rev-vdW-DF2_zero_point_change_to_the_top_eV": -0.05, "rev-vdW-DF2_prefactor_over_the_top_at_300_°C_per_s": "1.0e+13", "log10_rate_constant_per_s": {"rev-vdW-DF2": [4.3, 5.8, 6.9], "r²SCAN+rVV10": [4.0, 5.6, 6.8], "optB88-vdW": [3.4, 5.1, 6.3], "RPBE": [3.9, 5.5, 6.7], "range": [0.9, 0.7, 0.6], "range_without_RPBE": [0.9, 0.7, 0.6]}}}, "in_rev-vdW-DF2": {"apart": {"SiH2CH3*": "Si to 1 Si", "SiHCH3*": "Si to 2 Si", "H*": "H to 1 Si"}, "along_the_path": {"before": {"eV_against_the_top_on_the_structures_mesh": -0.36, "parting_Si5–H7_Å": 1.6, "bonded": "Si to 1 Ni and 1 Si; H to 1 Ni"}, "top": {"eV_against_the_top_on_the_structures_mesh": 0.0, "parting_Si5–H7_Å": 2.17, "bonded": "Si to 1 Ni and 1 Si; H to 1 Ni"}, "after": {"eV_against_the_top_on_the_structures_mesh": -0.22, "parting_Si5–H7_Å": 2.96, "bonded": "Si to 1 Ni and 2 Si; H to 1 Ni and 1 Si"}}, "at_the_top": {"bonds_to_the_slab_Å": {"Si5–Si(s)": [2.29], "Si5–Ni(s)": [2.34], "H7–Ni(s)": [1.52]}, "own_bonds_Å": {"C1–H2": 1.1, "C1–H3": 1.1, "C1–H4": 1.1, "C1–Si5": 1.88, "Si5–H6": 1.5}, "bader_charge_e": 0.12, "bader_charges_e": {"C1": -0.71, "H2": 0.03, "H3": 0.02, "H4": 0.02, "Si5": 1.61, "H6": -0.65, "H7": -0.2}, "work_function_eV": {"clean": 4.92, "with_it": 4.5}, "d_band_centre_of_the_bonded_atoms_when_clean_eV": -2.02, "largest_move_of_a_slab_atom_Å": 0.21, "wavenumbers_cm-1": "667i 54 106 158 177 215 323 444 515 637 689 756 864 1232 1397 1400 1747 2116 2935 3015 3020", "structure_Å": "C1 0.00 0.00 3.10; H2 -0.33 0.77 3.82; H3 0.29 -0.90 3.67; H4 0.89 0.38 2.57; Si5 -1.39 -0.40 1.90; H6 -2.61 -0.85 2.62; H7 -0.04 -1.89 1.07; Ni(s) -0.87 -1.45 -0.13; Si(s) -1.60 0.96 0.06"}}, "run_times": ["a search for a fragment's poses with the learned potential PET-MAD (97 atoms): 258 s on 16 vCPUs (AMD EPYC).", "a search for a step's saddles with the learned potential PET-MAD (97 atoms): 1,451 s on 16 vCPUs (AMD EPYC).", "rev-vdW-DF2 search for a saddle and its ends in our DFT code, with the learned potential PET-MAD choosing the steps (97 atoms): 682 s on 16 vCPUs (AMD EPYC).", "rev-vdW-DF2 relaxation of a slab in our DFT code (90 atoms): 40 s on 16 vCPUs (AMD EPYC).", "rev-vdW-DF2 single point on a slab in our DFT code, with a search for lower electronic states, 3 runs (90 to 97 atoms): 27 to 454 s each on 16 vCPUs (AMD EPYC).", "r²SCAN+rVV10 single point on a slab in our DFT code, with a search for lower electronic states, 2 runs (90 to 97 atoms): 126 to 215 s each on 16 vCPUs (AMD EPYC).", "optB88-vdW single point on a slab in our DFT code, with a search for lower electronic states, 2 runs (90 to 97 atoms): 44 to 86 s each on 16 vCPUs (AMD EPYC).", "RPBE single point on a slab in our DFT code, with a search for lower electronic states, 2 runs (90 to 97 atoms): 29 to 68 s each on 16 vCPUs (AMD EPYC).", "searches for saddles and their ends with a learned potential, and not DFT (97 atoms): 19 s on one shared H100.", "rev-vdW-DF2 force constants of an adsorbate by finite differences in our DFT code, 2 runs (97 atoms): 323 to 540 s each on 16 vCPUs (AMD EPYC, Intel Xeon)."]}